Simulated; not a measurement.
{"step": "NH3* + F* → NH2* + HF*", "face": "D0₂₃-ZrAl₃(110)", "about": "Part of a network of reactions for the thermal atomic layer deposition of ZrAl3 on itself. The slab was cut from the crystal at rev-vdW-DF2's lattice (a = 4.007, c = 17.296 Å), and is 8.6 Å thick, with its lowest 57% of atoms held and Al outermost. In rev-vdW-DF2 it had the lowest surface energy of 26 endings of 5 low-index faces that aren't polar, each in its smallest cell, at chemical potentials midway between those of the film's equilibria with its two neighbouring solids. In rev-vdW-DF2's tests of this slab with Cl, CO and an adatom, a finer k-mesh than the energies' moved an energy of adsorption by up to 0.03 eV (1.9%), a wider cell (where the site was the same) by 0.01 eV (0.7%), and more held layers by 0.05 eV (3.6%), where the percentages are of those energies' mean size. The film is taken to be this form of the crystal, though it may grow in another, or be amorphous.", "method": "Plane-wave PAW DFT in our DFT code. rev-vdW-DF2 made the structures and vibrations, from starts that learned potentials proposed, and r²SCAN+rVV10, optB88-vdW and RPBE are single points on those structures. optB88-vdW is close kin to rev-vdW-DF2, so their agreement shows little, and RPBE has no dispersion, so it binds large fragments too weakly. A star marks what is adsorbed. Each fragment is alone in its cell on a clean face, where a film that grows is crowded and rough. Energies are electronic, with no zero-point energy unless they say so. The slab is Al66Zr18, with its lowest 48 atoms held, in a cell of 1.47 nm² by 25 Å, with a dipole correction. Its k-mesh is 2×2 shifted for structures and 3×3 shifted for energies, which are extrapolated from a Gaussian smearing of 0.2 eV. Each energy had a search for lower electronic states. rev-vdW-DF2's also tested for a magnet, and the other methods have spin only where it found one. Wavenumbers are with the slab held still, so by the reduced mass the stretch of a bond to one of its atoms is too low, by up to about half where that atom is much the lighter. Reactants and products are each at their lowest found, and apart, from runs that aren't among those timed here. Atoms count as bonded within 1.22 times the sum of their covalent radii plus 0.1 Å, and hollows of different stacking aren't told apart.", "search": "The learned potential PET-MAD began 18 scans and 40 guesses with the bonds half made, and refined the lowest, which it also tried at 24 other places. Another learned potential climbed from 32 copies of the lowest tops. DFT tried 2 of the lowest paths, and a lower one may exist. Moves between sites and conformers are taken to be faster than the step. One calculator jumped between all these structures, which is the likely cause of any warning on its trajectory's energy.", "known_errors": ["Against 15 barriers of small molecules on Ru, Rh, Ir and NiAl, derived from measurements (three are those of functionals that match molecular beams, one of them RPBE), the mean absolute error was 0.41 eV (46% of the mean size) in rev-vdW-DF2, 0.50 (55%) in r²SCAN+rVV10, 0.35 (39%) in optB88-vdW and 0.16 (18%) in RPBE. On average rev-vdW-DF2 put the 7 from the gas 0.56 eV (77%) too low, the 5 splittings on the surface 0.29 eV (31%) too low and the 3 recombinations 0.28 eV (22%) too high. In rev-vdW-DF2, 29 differences between them of over 0.2 eV (0.87 on average) were 58% off, and 86% had the right sign. So rev-vdW-DF2 missed our pass mark (0.2 eV and 25%, with differences under 50% off and 85% right in sign). RPBE met it. Trends between faces are barely tested. No measured case had a halogen, a precursor or a large ligand, or was on Mo or a silicide.", "A random 162 steps were searched again on PET-MAD alone, about three times as hard and from another seed. In rev-vdW-DF2 its top was over 0.1 eV lower (about 14% of a typical barrier) in 24, and that much higher in 11. Only 10 of the lower ones were converged saddles that lead to the products, and those were at most 0.5 eV lower.", "As a test of the program alone, VASP made r²SCAN+rVV10 single points on the same structures for 1099 steps of smaller fragments without spin. Its barriers differed from our DFT code's by a mean 0.004 eV (0.6% of their mean size), and by at most 0.03."], "outcome": "The top is a saddle that was converged on DFT's forces, with a negative curvature along its mode. DFT relaxations from its two sides gave the structures before and after it. Those could stop at 0.05 eV/Å, so either may be a shelf and no true minimum.", "top_above_the_reactants_eV": {"rev-vdW-DF2": 1.6, "r²SCAN+rVV10": 1.73, "optB88-vdW": 1.63, "RPBE": 1.54, "range": "0.19 eV, 12% of their mean size (0.13 eV without RPBE)"}, "reaction_energy_eV": {"rev-vdW-DF2": 1.01, "r²SCAN+rVV10": 1.08, "optB88-vdW": 1.05, "RPBE": 0.99, "range": "0.09 eV, 9% of their mean size (0.07 eV without RPBE)", "signs": "agree"}, "rates": {"about": "By transition-state theory, at kT/h over the highest in free energy of the top and the two sides, with no tunnelling, diffusion or count of equivalent paths. Where two fragments meet, a constant is per site, and is to be multiplied by both coverages. The adsorbate's atoms vibrate harmonically on a rigid slab, with imaginary modes and those under 50 cm⁻¹ raised to that, which understates the entropy of what is loosely bound.", "°C": [200, 300, 400], "forward": {"rev-vdW-DF2_zero_point_change_to_the_top_eV": -0.07, "rev-vdW-DF2_prefactor_over_the_top_at_300_°C_per_s": "1.7e+12", "log10_rate_constant_per_s": {"rev-vdW-DF2": [-4.0, -1.2, 0.8], "r²SCAN+rVV10": [-5.4, -2.3, -0.2], "optB88-vdW": [-4.3, -1.4, 0.6], "RPBE": [-3.4, -0.6, 1.3], "range": [2.0, 1.7, 1.5], "range_without_RPBE": [1.4, 1.1, 1.0]}}, "backward": {"rev-vdW-DF2_zero_point_change_to_the_top_eV": 0.01, "rev-vdW-DF2_prefactor_over_the_top_at_300_°C_per_s": "3.6e+12", "log10_rate_constant_per_s": {"rev-vdW-DF2": [6.2, 7.3, 8.1], "r²SCAN+rVV10": [5.6, 6.8, 7.7], "optB88-vdW": [6.4, 7.4, 8.2], "RPBE": [6.7, 7.7, 8.4], "range": [1.1, 0.9, 0.7], "range_without_RPBE": [0.8, 0.6, 0.5]}}}, "in_rev-vdW-DF2": {"apart": {"NH3*": "N to 1 Al", "F*": "F to 2 Al", "HF*": "F to 1 Al", "NH2*": "N to 2 Al"}, "along_the_path": {"before": {"eV_against_the_top_on_the_structures_mesh": -1.79, "parting_N1–H4_Å": 1.04, "forming_H4–F5_Å": 1.72, "bonded": "N to 1 Al; F to 1 Al"}, "top": {"eV_against_the_top_on_the_structures_mesh": 0.0, "parting_N1–H4_Å": 1.6, "forming_H4–F5_Å": 0.99, "bonded": "N to 2 Al"}, "after": {"eV_against_the_top_on_the_structures_mesh": -0.69, "parting_N1–H4_Å": 3.23, "forming_H4–F5_Å": 0.96, "bonded": "N to 2 Al"}}, "at_the_top": {"bonds_to_the_slab_Å": {"N1–Al(s)": [1.97, 2.43]}, "own_bonds_Å": {"N1–H2": 1.03, "N1–H3": 1.03, "H4–F5": 0.99}, "bader_charge_e": -0.92, "bader_charges_e": {"N1": -1.5, "H2": 0.36, "H3": 0.36, "H4": 0.65, "F5": -0.79}, "work_function_eV": {"clean": 4.21, "with_it": 4.04}, "largest_move_of_a_slab_atom_Å": 0.11, "wavenumbers_cm-1": "180i 41 95 109 284 425 432 682 777 974 1022 1480 2748 3294 3384", "structure_Å": "N1 0.00 0.00 1.64; H2 -0.78 0.39 2.19; H3 0.41 -0.77 2.19; H4 1.02 1.04 2.32; F5 1.70 1.74 2.46; Al(s) -0.80 -0.81 0.03; Al(s) 1.30 1.32 0.07"}}, "notes_on_the_results": {"doubts": ["The minimum just before the top, with the reactants side by side, lies 0.19 eV below them apart, so the barrier from there is that much higher."]}, "run_times": ["a search for a fragment's poses with the learned potential PET-MAD (88 atoms): 113 s on 16 vCPUs (Intel Xeon).", "a search for a step's saddles with the learned potential PET-MAD (89 atoms): 1,311 s on 16 vCPUs (Intel Xeon).", "rev-vdW-DF2 search for a saddle and its ends in our DFT code, with the learned potential PET-MAD choosing the steps (89 atoms): 1,370 s on 16 vCPUs (Intel Xeon).", "rev-vdW-DF2 relaxation of a slab in our DFT code (84 atoms): 34 s on 16 vCPUs (Intel Xeon).", "rev-vdW-DF2 single point on a slab in our DFT code, with a search for lower electronic states, 3 runs (84 to 89 atoms): 63 to 272 s each on 16 vCPUs (AMD EPYC, Intel Xeon).", "r²SCAN+rVV10 single point on a slab in our DFT code, with a search for lower electronic states, 2 runs (84 to 89 atoms): 99 to 143 s each on 16 vCPUs (AMD EPYC, Intel Xeon).", "optB88-vdW single point on a slab in our DFT code, with a search for lower electronic states, 2 runs (84 to 89 atoms): 33 to 56 s each on 16 vCPUs (AMD EPYC).", "RPBE single point on a slab in our DFT code, with a search for lower electronic states, 2 runs (84 to 89 atoms): 31 to 142 s each on 16 vCPUs (AMD EPYC, Intel Xeon).", "searches for saddles and their ends with a learned potential, and not DFT (89 atoms): 41 s on one shared H100.", "rev-vdW-DF2 force constants of an adsorbate by finite differences in our DFT code (89 atoms): 519 s on 16 vCPUs (AMD EPYC)."]}